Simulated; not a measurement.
{"formula": "AuInSnS3", "space_group": "Cmcm", "property": "Seebeck coefficient against doping and temperature", "of": {"carriers": "electrons"}, "method": {"name": "Boltzmann equation at a constant relaxation time, on r²SCAN's bands with spin–orbit coupling", "program": "The DFT code and BoltzTraP2 26.3.1", "known_error": "In our tests on 18 doped crystals with gaps under 1 eV in r²SCAN, it missed 76 measured coefficients by 24 μV/K in the median, and nine in ten by under 100. Our checks add no k-points between the lines that a note describes, so a value can occasionally be off by several times what they show, above all where many bands cross near an edge, as in a supercell."}, "notes": ["Each mass is that of one parabolic band with as many electrons and the same conductivity or Seebeck coefficient. Those are of the electrons alone, and count the undoped crystal's own among them.", "The values without an axis are for grains of all orientations side by side.", "While one sign of carrier conducts, the coefficient depends on how the relaxation time changes with energy, and not on its length. The second set of values has scattering in proportion to the density of states, which in doped crystals missed measurements by more, nearly always falling short, and sometimes had the wrong sign.", "The highest power factor is sought among the dopings of 10¹⁷ to 10²¹ per cm³ that give the coefficient the carriers' own sign, and leave the Fermi level within 0.5 eV of the gap.", "Doping only moves the Fermi level in the static crystal's bands, which is crude at 10²¹ per cm³. Phonon drag and polarons are left out, and whether the crystal can be so doped or so heated isn't calculated."], "caution": "Some of these results are doubtful; see the notes after them.", "values": {"net_doping_per_cm3": [1e+18, 1e+19, 1e+20, 1e+21], "seebeck_coefficient_microvolt_per_K": {"300 K": [-534, -338, -156, -42], "600 K": [-626, -428, -236, -85], "900 K": [-448, -480, -290, -122]}, "seebeck_coefficient_with_scattering_by_density_of_states_microvolt_per_K": {"300 K": [-484, -287, -110, -1], "600 K": [-568, -371, -180, -28], "900 K": [-244, -414, -226, -58]}, "seebeck_coefficient_by_axis_microvolt_per_K": {"a": {"300 K": [-522, -325, -145, -48], "600 K": [-617, -420, -230, -93], "900 K": [-533, -482, -291, -131]}, "b": {"300 K": [-562, -364, -174, -40], "600 K": [-640, -443, -247, -80], "900 K": [-290, -481, -292, -112]}, "c": {"300 K": [-532, -335, -156, -37], "600 K": [-623, -426, -233, -79], "900 K": [-519, -479, -286, -120]}}, "conductivity_over_relaxation_time_1e18_per_ohm_m_s": {"300 K": [0.053, 0.53, 5.2, 39], "600 K": [0.048, 0.48, 4.7, 37], "900 K": [0.06, 0.42, 4.1, 34]}, "conductivity_over_relaxation_time_by_axis_1e18_per_ohm_m_s": {"a": {"300 K": [0.067, 0.67, 6.2, 42], "600 K": [0.056, 0.55, 5.3, 40], "900 K": [0.063, 0.48, 4.6, 38]}, "b": {"300 K": [0.037, 0.37, 4.1, 37], "600 K": [0.04, 0.4, 4.0, 34], "900 K": [0.06, 0.37, 3.6, 30]}, "c": {"300 K": [0.055, 0.55, 5.3, 39], "600 K": [0.049, 0.49, 4.8, 36], "900 K": [0.057, 0.43, 4.1, 33]}}, "undoped_seebeck_coefficient_microvolt_per_K": {"600 K": null, "900 K": -9}, "undoped_seebeck_coefficient_with_scattering_by_density_of_states_microvolt_per_K": {"600 K": 304, "900 K": 220}, "undoped_seebeck_coefficient_by_axis_microvolt_per_K": {"a": {"600 K": null, "900 K": null}, "b": {"600 K": 350, "900 K": 219}, "c": {"600 K": null, "900 K": -172}}, "undoped_conductivity_over_relaxation_time_1e18_per_ohm_m_s": {"600 K": 0.0013, "900 K": 0.043}, "undoped_conductivity_over_relaxation_time_by_axis_1e18_per_ohm_m_s": {"a": {"600 K": 0.0011, "900 K": 0.038}, "b": {"600 K": 0.0018, "900 K": 0.057}, "c": {"600 K": 0.0011, "900 K": 0.035}}, "undoped_carriers_of_each_sign_per_cm3": {"600 K": 1.3e+16, "900 K": 5e+17}, "fermi_level_above_the_conduction_band_bottom_eV": {"300 K": [-0.1, -0.03, 0.04, 0.23], "600 K": [-0.25, -0.13, 0.0, 0.21], "900 K": [-0.41, -0.25, -0.06, 0.18]}, "conductivity_mass_in_electron_masses": {"300 K": [0.53, 0.53, 0.54, 0.72], "600 K": [0.59, 0.59, 0.6, 0.77], "900 K": [0.67, 0.67, 0.68, 0.84]}, "seebeck_mass_in_electron_masses": {"300 K": [1.4, 1.4, 1.4, 1.4], "600 K": [1.4, 1.4, 1.4, 1.5], "900 K": [1.4, 1.4, 1.4, 1.5]}, "highest_power_factor_over_relaxation_time_1e10_W_per_m_K2_s": {"300 K": 13, "600 K": 31, "900 K": 52}, "doping_at_that_power_factor_per_cm3": {"300 K": 1e+20, "600 K": 3e+20, "900 K": 6e+20}, "seebeck_coefficient_at_that_power_factor_microvolt_per_K": {"300 K": -138, "600 K": -150, "900 K": -152}, "gap_of_these_bands_eV": 0.91}, "structure": {"cell": {"a": 3.842, "b": 14.207, "c": 10.196}, "sites": [["Au", "4c", 0, 0.3435, 0.25], ["In", "4a", 0, 0, 0], ["Sn", "4c", 0, 0.6844, 0.25], ["S", "4c", 0, 0.0548, 0.25], ["S", "8f", 0, 0.3747, 0.0248]], "relaxed_in": "r²SCAN", "starting_structure": "a calculated one from the Open Quantum Materials Database"}, "ground_state": {"method": "r²SCAN", "program": "dft", "energy_above_hull_meV_per_atom": 23, "magnetic_order": "none"}, "notes_on_the_results": {"notes": ["The undoped crystal's own electrons and holes change the coefficient by 10 μV/K or more up to 10¹⁸ per cm³ at 900 K, and the second set's often at heavier doping and lower temperature too. Those values hang on the gap, and on giving electrons and holes the same relaxation time. r²SCAN usually makes a gap too narrow. HSE06 gives these bands a gap of 1.26 eV.", "The bands have a gap of 0.91 eV, against a gap of 0.96 eV without spin–orbit coupling.", "Within 0.3 eV of their bottom, the conduction bands have minima at a point near k = (0.32, 0.91, 0) (2 valleys), at Γ (one valley, 0.01 eV higher) and at the zone-boundary point k = (0.5, 0.5, 0) (2 valleys, 0.22 eV higher). Here k is in the reciprocal axes of the conventional cell. Valleys with a barrier of under 15 meV between them count as one. Where two bands cross, the interpolation can make the crossing look like a valley.", "The sums count the calculated bands' states within 1.2 eV of the band edges, with BoltzTraP2's limit on the Fermi function's argument (fd._FD_XMAX) set to 60. For the second set, our script finds the mean squared velocity at each energy in bins of 0.005 meV, on up to eight randomly shifted k-meshes.", "BoltzTraP2 interpolated the bands from 927 k-points that symmetry leaves distinct, and misses further points near the edges by about 3 meV. The crystal's lattice planes lie up to 10.2 Å apart, so each k-point near a band edge was put on a line of 12 across the zone, at right angles to those planes. As a check, the sums were repeated with lines of half as many, and with a Fourier series that is smoother from one line to the next, each time with other random shifts. That changes the given tables of Seebeck coefficients and conductivities by 5% or less, with a coefficient's size taken as at least 86 μV/K and at most 500. Any that it changes by over 5%, or doesn't give, is null, as is an axis's coefficient wherever its conductivity is. So is any mass or power factor that rests on one, or itself changes by over 10%, or whose best doping isn't settled.", "The undoped values hang on the gap, and the coefficient above all on the assumption that electrons and holes have the same relaxation time. At 900 K the two sets disagree even in its sign, so the bands alone don't settle it. At 600 K they hold only for a perfect crystal, since a real one's defects can outnumber so few carriers. At 300 K so few carriers cross the gap that they aren't given.", "The remaining notes are on the crystal's structure and ground state.", "At its size, the gap in r²SCAN is typically 20 to 40% too narrow, by our tests, and can be under half the real one."]}, "run_times": {"this_property": ["r²SCAN+SOC single point with band energies, 4 runs (12 atoms, 80 k-points): from 14 s (bands at 21 k-points) to 54 s (bands at 150 k-points) on 16 vCPUs (AMD EPYC), summing to 2.3 min.", "r²SCAN+SOC single point with band energies, 3 runs (12 atoms, 80 k-points): from 2.2 min (bands at 191 k-points) to 7.2 min (bands at 192 k-points) on 16 vCPUs (Intel Xeon), summing to 14 min.", "BoltzTraP2, band interpolation and Boltzmann transport, 3 runs (12 atoms, 10 bands): from 23 s to 40 s (both of those: 927 irreducible k-points) on 4 vCPUs (AMD EPYC), summing to 1.7 min.", "BoltzTraP2, band interpolation and search for valleys (12 atoms, 10 bands, 359 irreducible k-points): 7 s on 4 vCPUs (Intel Xeon).", "Together these used 4.6 vCPU-hours."]}}